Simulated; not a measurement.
{"material": "amorphous SiO₂/largely crystalline HfO₂ with an oxide layer of 75% Rb and 25% Ta", "family": "dipole layers between amorphous silica and largely crystalline hafnia", "design": {"dopant": "Ta", "codopant": "Rb", "share": 75}, "added_cations_1e14_per_cm2": {"Rb": 5.44, "Ta": 1.81}, "method": "Learned potentials made this structure. NEP89 quenched the two films, and PET-MAD relaxed them, and then, with every mass set to 25 u, melted the middle of the stack at 5000 K, held it at 3200 K for 4.5 ps, cooled it to 1400 K in 9 ps and then to 100 K, and relaxed it. r²SCAN at 500 eV (PAW, Γ point, dipole correction) then relaxed it for up to 12 steps, towards 0.12 eV/Å. Atoms tagged 0 stayed where the potentials put them, and those tagged 2 moved as one body. The undoped stacks' and crystalline oxides' values were calculated beforehand in the DFT code, with the same PAW files. A threshold shift is the vacuum step of a blank, which is the same stack with a layer of HfO₂, less this stack's.", "check_against_measurements": "This method missed its check: for six elements, differences between mean shifts were 0.32 V off, where 0.25 was allowed and predicting no change gives 0.44. That supports a large change's direction, and not its size. The other quantities are unchecked. No measured shift was compared for Rb.", "limits": "There is no silicon channel, gate metal or fixed charge, and the layer was put at the interface by hand. The potentials have no explicit long-range electrostatics. PET-MAD's energies favour large dipoles more than r²SCAN's do, so it probably exaggerates differences between layers. The slab's free faces can set its gap. The melt's height is fixed by an assumed volume for each oxide, which the added thickness mostly repeats.", "note": "This is one small glass. Its step scatters from glass to glass by 0.6 to 1.2 V, depending on the layer, so only the mean of many is a prediction. A state's shares are as the DFT code divides it among the atoms, and another division would give other shares.", "zero_of_the_shifts": "The blank only adds HfO₂ to HfO₂, which should shift nothing, yet its vacuum step lies 0.26 ± 0.05 V from that of the stack with no layer, for an unknown cause. So the zero of these shifts is unsure by about that much, and those from the blank were mostly more negative than the measured ones.", "threshold_shift_of_all_cells_V": {"mean": -1.514, "standard_error": 0.102, "cells": 122, "mean_from_the_stack_with_no_layer": -1.242}, "r2SCAN": {"vacuum_step_hafnia_less_silica_eV": -0.677, "slab_gap_eV": 4.308, "highest_filled_state_shares": {"O": 0.96, "Si": 0.0, "Hf": 0.01, "Rb": 0.01, "Ta": 0.01}, "lowest_empty_state_shares": {"O": 0.42, "Si": 0.0, "Hf": 0.57, "Rb": 0.0, "Ta": 0.0}, "threshold_shift_V": -0.413, "largest_force_left_eV_per_angstrom": 0.076, "dopants": {"Rb": {"effective_coordination_number": 5.78, "oxygen_bond_angstrom": 2.94, "share_of_its_oxygens_on_Si": 0.52, "share_of_its_oxygens_on_Hf": 0.45}, "Ta": {"effective_coordination_number": 4.23, "oxygen_bond_angstrom": 1.897, "share_of_its_oxygens_on_Si": 0.3, "share_of_its_oxygens_on_Hf": 0.4}}, "Si_O_Si_bridges": 46, "oxygens_on_one_Si": 5, "O_O_bonds": 0}, "structure_from_the_learned_potentials": {"cell_angstrom": [10.5, 10.5, 30.0], "elements": "O O O Si O O Si Si O O O O O O Si O O Si Si O O O Si O O Si Si Si Si O O O Si Si O O O O O O O O O Si O Si O O O O O O Si Si Si O Si O Si O Si O O Si O Si Si O O O O O O O Hf Hf O O O Hf O O O Hf O Hf Hf O O O O Hf O Hf O O Hf O Hf O Hf O O Hf O Hf O O O O O O Hf O O O O Hf Hf Hf O O O O O Hf O Hf O O O Hf Hf Hf O O Hf O Hf O O O O O Rb Ta Rb Rb Rb Rb O Ta O O O O O O Rb O", "tags": "0101010001001100011110011111000000101000011100110011001110000000111100112121111221111222211111112111122221221222211122112221111212112112212211211111111111111111", "positions_angstrom": [[1.491, 1.993, 9.011], [2.228, 4.205, 10.445], [9.067, 2.102, 5.505], [3.576, 9.89, 13.892], [9.126, 8.83, 7.663], [2.086, 5.787, 12.648], [10.117, 4.784, 8.387], [3.852, 3.66, 6.674], [1.049, 8.034, 7.73], [5.09, 8.544, 10.385], [8.272, 7.332, 5.662], [5.706, 0.946, 8.232], [7.283, 2.197, 9.929], [0.329, 10.123, 9.295], [5.2, 6.271, 7.289], [8.322, 10.027, 5.468], [3.523, 3.583, 8.234], [0.659, 1.012, 10.016], [1.903, 4.318, 12.048], [0.325, 3.973, 12.311], [9.128, 9.022, 11.933], [2.605, 4.09, 5.762], [10.39, 8.672, 8.665], [1.542, 0.912, 11.401], [9.538, 6.28, 12.055], [8.425, 2.197, 11.098], [7.818, 9.969, 11.641], [9.646, 4.764, 11.522], [1.323, 4.971, 6.136], [8.034, 4.657, 5.859], [4.728, 7.453, 6.283], [4.507, 6.543, 8.736], [7.152, 0.854, 8.983], [3.943, 8.838, 6.579], [2.598, 7.691, 10.355], [4.949, 4.838, 6.584], [9.99, 4.757, 9.956], [9.481, 3.463, 7.683], [6.614, 1.457, 5.786], [8.233, 0.871, 7.764], [0.058, 4.29, 5.397], [7.544, 10.158, 10.016], [2.667, 3.02, 12.733], [3.939, 7.943, 9.457], [1.112, 4.947, 7.764], [1.286, 8.006, 6.117], [9.824, 1.83, 10.404], [3.674, 2.1, 10.495], [4.82, 10.1, 6.152], [6.773, 6.34, 7.55], [8.388, 3.712, 11.738], [10.101, 7.704, 9.918], [9.26, 3.594, 6.066], [5.319, 1.043, 6.642], [2.707, 2.979, 9.477], [3.376, 8.513, 13.007], [2.948, 1.608, 11.888], [9.29, 6.03, 7.747], [9.034, 8.709, 6.038], [0.013, 8.662, 5.389], [8.076, 6.075, 6.666], [2.578, 8.879, 5.728], [1.52, 6.485, 5.639], [8.101, 0.973, 6.141], [6.585, 9.398, 12.439], [2.639, 7.312, 11.998], [10.101, 7.762, 11.54], [1.025, 7.97, 12.25], [3.565, 8.89, 8.158], [4.25, 2.17, 6.246], [3.79, 0.626, 12.81], [8.128, 1.021, 12.18], [6.831, 5.392, 23.905], [8.207, 5.234, 18.409], [4.119, 5.629, 24.005], [4.333, 8.819, 20.351], [9.13, 0.279, 19.319], [2.348, 1.867, 19.461], [9.673, 5.937, 15.992], [4.236, 1.727, 24.044], [8.143, 0.278, 24.047], [5.306, 3.609, 20.61], [0.261, 5.381, 19.014], [9.552, 8.946, 20.149], [1.295, 0.247, 17.258], [6.901, 7.32, 23.218], [1.337, 3.585, 22.436], [5.198, 7.342, 24.438], [10.417, 3.51, 24.024], [0.167, 8.485, 18.551], [2.736, 5.802, 18.59], [5.36, 7.911, 15.79], [0.177, 7.263, 20.845], [0.708, 0.81, 19.032], [8.115, 1.346, 21.65], [6.68, 8.512, 17.199], [9.494, 9.1, 23.84], [3.89, 3.7, 18.569], [4.095, 5.22, 20.143], [5.796, 6.115, 16.696], [8.362, 2.203, 19.82], [7.96, 8.078, 24.611], [8.246, 6.202, 22.074], [9.109, 5.129, 23.598], [5.626, 1.976, 22.611], [1.817, 3.822, 18.809], [2.65, 2.136, 22.962], [4.829, 5.416, 22.19], [0.834, 10.103, 20.642], [2.265, 5.042, 23.442], [2.914, 0.018, 24.204], [8.418, 9.033, 22.129], [6.321, 3.898, 22.456], [5.33, 6.949, 19.648], [3.284, 9.572, 21.902], [2.333, 4.309, 20.801], [10.192, 6.789, 24.084], [4.109, 8.956, 23.674], [6.812, 6.819, 18.242], [3.094, 9.988, 16.862], [4.566, 3.677, 24.519], [5.427, 0.037, 24.164], [7.954, 3.316, 23.503], [3.478, 8.036, 16.383], [10.439, 5.063, 21.99], [9.139, 5.671, 20.284], [3.002, 8.933, 18.881], [9.32, 1.821, 23.381], [8.229, 7.473, 19.684], [0.141, 0.372, 23.992], [2.887, 7.087, 20.946], [4.782, 1.916, 19.218], [6.763, 0.136, 22.538], [1.615, 7.29, 19.298], [8.827, 3.254, 16.291], [2.812, 7.37, 23.9], [1.623, 0.24, 22.471], [5.829, 7.229, 14.017], [1.229, 6.847, 22.693], [5.734, 8.791, 22.271], [0.271, 1.895, 21.902], [8.039, 3.953, 20.849], [0.771, 8.816, 22.807], [5.215, 0.127, 20.297], [0.291, 8.279, 15.31], [9.713, 4.581, 17.157], [6.968, 0.848, 16.302], [5.633, 4.507, 10.337], [0.521, 1.956, 14.932], [7.557, 5.122, 14.373], [4.831, 9.812, 14.942], [5.704, 7.624, 12.099], [10.249, 2.689, 19.052], [1.058, 3.879, 16.943], [4.35, 0.842, 17.556], [6.94, 6.508, 11.513], [4.167, 6.515, 11.839], [6.736, 2.065, 18.774], [3.346, 5.044, 15.82], [2.354, 10.258, 14.887]]}, "structure_after_r2SCAN": {"cell_angstrom": [10.5, 10.5, 30.0], "elements": "O O O Si O O Si Si O O O O O O Si O O Si Si O O O Si O O Si Si Si Si O O O Si Si O O O O O O O O O Si O Si O O O O O O Si Si Si O Si O Si O Si O O Si O Si Si O O O O O O O Hf Hf O O O Hf O O O Hf O Hf Hf O O O O Hf O Hf O O Hf O Hf O Hf O O Hf O Hf O O O O O O Hf O O O O Hf Hf Hf O O O O O Hf O Hf O O O Hf Hf Hf O O Hf O Hf O O O O O Rb Ta Rb Rb Rb Rb O Ta O O O O O O Rb O", "tags": "0101010001001100011110011111000000101000011100110011001110000000111100112121111221111222211111112111122221221222211122112221111212112112212211211111111111111111", "positions_angstrom": [[1.491, 1.993, 9.011], [2.215, 4.191, 10.427], [9.067, 2.102, 5.505], [3.37, 9.796, 13.766], [9.126, 8.83, 7.663], [2.1, 5.746, 12.622], [10.117, 4.784, 8.387], [3.852, 3.66, 6.674], [1.049, 8.034, 7.73], [5.014, 8.599, 10.365], [8.272, 7.332, 5.662], [5.706, 0.946, 8.232], [7.274, 2.194, 9.924], [0.33, 10.118, 9.291], [5.2, 6.271, 7.289], [8.322, 10.027, 5.468], [3.523, 3.583, 8.234], [0.647, 1.014, 10.004], [1.884, 4.284, 12.026], [0.307, 3.961, 12.292], [9.122, 9.013, 11.924], [2.605, 4.09, 5.762], [10.39, 8.672, 8.665], [1.516, 0.906, 11.389], [9.478, 6.269, 12.038], [8.416, 2.178, 11.09], [7.801, 9.942, 11.623], [9.612, 4.754, 11.527], [1.323, 4.971, 6.136], [8.034, 4.657, 5.859], [4.728, 7.453, 6.283], [4.507, 6.543, 8.736], [7.152, 0.854, 8.983], [3.943, 8.838, 6.579], [2.535, 7.63, 10.267], [4.949, 4.838, 6.584], [9.971, 4.745, 9.957], [9.481, 3.463, 7.683], [6.614, 1.457, 5.786], [8.233, 0.871, 7.764], [0.058, 4.29, 5.397], [7.536, 10.148, 10.001], [2.654, 2.996, 12.714], [3.903, 7.93, 9.439], [1.112, 4.947, 7.764], [1.286, 8.006, 6.117], [9.81, 1.828, 10.382], [3.67, 2.082, 10.486], [4.82, 10.1, 6.152], [6.773, 6.34, 7.55], [8.37, 3.685, 11.741], [10.048, 7.69, 9.886], [9.26, 3.594, 6.066], [5.319, 1.043, 6.642], [2.708, 2.967, 9.473], [3.335, 8.443, 12.845], [2.928, 1.585, 11.873], [9.29, 6.03, 7.747], [9.034, 8.709, 6.038], [0.013, 8.662, 5.389], [8.076, 6.075, 6.666], [2.578, 8.879, 5.728], [1.52, 6.485, 5.639], [8.101, 0.973, 6.141], [6.572, 9.36, 12.415], [2.604, 7.245, 11.903], [10.058, 7.732, 11.503], [0.996, 7.896, 12.176], [3.565, 8.89, 8.158], [4.25, 2.17, 6.246], [3.75, 0.576, 12.781], [8.125, 0.995, 12.166], [5.974, 4.899, 23.594], [7.424, 4.747, 18.093], [3.262, 5.136, 23.694], [3.528, 8.342, 20.067], [8.342, -0.22, 18.978], [1.548, 1.333, 19.145], [8.919, 5.491, 15.675], [3.379, 1.234, 23.733], [7.286, -0.215, 23.736], [4.525, 3.158, 20.299], [-0.546, 4.873, 18.71], [8.729, 8.467, 19.846], [0.559, -0.259, 16.878], [6.044, 6.827, 22.907], [0.48, 3.092, 22.124], [4.341, 6.849, 24.126], [9.56, 3.016, 23.713], [-0.634, 8.021, 18.238], [1.922, 5.336, 18.281], [4.822, 7.581, 15.538], [-0.647, 6.78, 20.526], [-0.068, 0.266, 18.67], [7.271, 0.841, 21.339], [5.962, 8.068, 17.092], [8.637, 8.607, 23.529], [3.077, 3.217, 18.296], [3.253, 4.748, 19.849], [5.106, 5.718, 16.34], [7.629, 1.705, 19.544], [7.103, 7.585, 24.3], [7.39, 5.709, 21.762], [8.253, 4.636, 23.287], [4.77, 1.483, 22.3], [1.007, 3.298, 18.504], [1.793, 1.643, 22.651], [3.973, 4.923, 21.879], [0.016, 9.61, 20.32], [1.408, 4.549, 23.13], [2.057, -0.475, 23.893], [7.562, 8.54, 21.818], [5.464, 3.405, 22.145], [4.505, 6.449, 19.366], [2.437, 9.094, 21.581], [1.488, 3.814, 20.49], [9.336, 6.296, 23.773], [3.252, 8.463, 23.363], [6.016, 6.31, 18.006], [2.421, 9.588, 16.595], [3.71, 3.184, 24.208], [4.57, -0.456, 23.853], [7.098, 2.823, 23.192], [2.871, 7.712, 15.961], [9.607, 4.592, 21.69], [8.34, 5.185, 19.99], [2.225, 8.456, 18.564], [8.464, 1.328, 23.07], [7.43, 6.982, 19.388], [-0.715, -0.121, 23.68], [2.061, 6.61, 20.642], [4.035, 1.457, 18.973], [5.906, -0.357, 22.227], [0.81, 6.82, 19.003], [8.102, 2.799, 15.959], [1.956, 6.877, 23.589], [0.766, -0.253, 22.16], [5.767, 7.116, 13.874], [0.372, 6.354, 22.382], [4.877, 8.298, 21.96], [-0.598, 1.409, 21.576], [7.305, 3.451, 20.539], [-0.086, 8.323, 22.496], [4.434, -0.353, 20.049], [-0.331, 7.811, 15.107], [8.963, 4.133, 16.844], [6.555, 0.352, 16.199], [5.633, 4.475, 10.267], [-0.085, 1.541, 14.565], [6.761, 4.576, 14.166], [4.519, 9.576, 14.879], [5.681, 7.594, 11.999], [9.5, 2.159, 18.694], [0.31, 3.447, 16.62], [3.647, 0.417, 17.322], [6.921, 6.539, 11.319], [4.15, 6.46, 11.689], [5.981, 1.613, 18.541], [2.643, 4.687, 15.653], [2.025, 10.121, 14.595]]}, "run_times": ["melt and quench of 2 cells with the learned potential PET-MAD, 64 runs (160 atoms): 2,483 to 6,581 s each on 4 vCPUs (AMD EPYC, Intel Xeon).", "r²SCAN relaxation, 122 runs (160 atoms): 119 to 1,539 s each on 16 vCPUs (AMD EPYC, Intel Xeon).", "HSE06 single point, 3 runs (160 atoms): 380 to 467 s each on 16 vCPUs (AMD EPYC)."]}